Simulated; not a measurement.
{"formula": "BaCa2ZnSe4", "space_group": "Cmcm", "property": "band gap under pressure", "method": {"name": "r²SCAN+rVV10, from cells of slightly less and more volume with the shape and atoms relaxed, at 0 K", "program": "dft", "known_error": "In our tests of r²SCAN on nine mostly stiff crystals without moments, the gap's dE/d ln V was on average 1.0 eV from the measured one and its dE/dP 7 meV per GPa, though a soft crystal's error per GPa can be many times that."}, "notes": ["The remaining notes are on the crystal's structure and ground state.", "The gap in r²SCAN+rVV10 is typically 20 to 30% too narrow, by our tests."], "structure": {"cell": {"a": 4.196, "b": 14.193, "c": 14.485}, "sites": [["Ba", "4c", 0, 0.1139, 0.25], ["Ca", "8f", 0, 0.3706, 0.0529], ["Zn", "4c", 0, 0.8395, 0.25], ["Se", "4a", 0, 0, 0], ["Se", "4c", 0, 0.4365, 0.25], ["Se", "8f", 0, 0.265, 0.6184]], "relaxed_in": "r²SCAN+rVV10", "starting_structure": "a calculated one from the Alexandria database"}, "values": {"gap_slope_with_pressure_meV_per_GPa": -34.8, "gap_slope_with_log_volume_eV": 1.68, "least_direct_gap_slope_with_log_volume_eV": 1.46, "hydrostatic_bulk_modulus_GPa": 48.2}, "ground_state": {"method": "r²SCAN+rVV10", "program": "dft", "energy_above_hull_meV_per_atom": 35, "band_gap_eV": 2.11, "magnetic_order": "none"}, "notes_on_the_results": {"notes": ["With 2% less and more volume (steps of 0.02 in ln V), and the shape and atoms relaxed, the pressure changes by +1.01 and −0.92 GPa, which is a bulk modulus of 48.2 GPa. Each 1% of volume changes a by 0.29%, b by 0.32% and c by 0.40%.", "The r²SCAN+rVV10 gap changes by −36 meV when squeezed and by +32 meV when stretched, so dE/d ln V is 1.68 eV and dE/dP is −34.8 meV per GPa.", "The least direct gap changes by −31 meV when squeezed and by +27 meV when stretched, so its dE/d ln V is 1.46 eV and its dE/dP is −30.3 meV per GPa."]}, "run_times": {"this_property": ["r²SCAN+rVV10 relaxation in a fixed cell, 6 runs (16 atoms, 96 k-points): from 14 s (3 steps) to 48 s (4 steps) on 16 vCPUs, summing to 2.9 min.", "r²SCAN+rVV10 single point with band energies, 3 runs (16 atoms, 24 k-points, bands at 33 k-points): 6 to 16 s each on 16 vCPUs, summing to 30 s.", "Together these used 55 vCPU-minutes."]}}